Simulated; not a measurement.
{"formula": "SrMg9Zn2", "space_group": "I4_1/amd", "property": "electric field gradients and quadrupole couplings", "method": {"name": "r²SCAN", "program": "dft", "known_error": "In our tests on 74 crystals, 83 quadrupole couplings of various elements lay typically 10% from the measured ones, and within 25% four times in five, though small ones can be far off."}, "notes": ["The gradients are for atoms at rest. Vzz is the tensor's principal value of largest size. A coupling is the size of eQVzz/h, for the isotope's tabulated quadrupole moment Q (Stone, IAEA, INDC(NDS)-0833, 2021). A site's number counts its element's sites in the structure's order."], "caution": "Some of these results are doubtful; see the notes after them.", "values": {"sites": {"Sr": {"Vzz_1e21_V_per_m2": -1.42, "asymmetry": 0.0, "isotope": "87Sr", "quadrupole_coupling_size_MHz": 10.4, "highest_NQR_line_MHz": 1.74}, "Mg1": {"Vzz_1e21_V_per_m2": 0.08, "asymmetry": 0.0, "isotope": "25Mg", "quadrupole_coupling_size_MHz": 0.408, "highest_NQR_line_MHz": 0.123}, "Mg2": {"Vzz_1e21_V_per_m2": -0.55, "asymmetry": 0.61, "isotope": "25Mg", "quadrupole_coupling_size_MHz": 2.65, "highest_NQR_line_MHz": 0.747}, "Zn": {"Vzz_1e21_V_per_m2": -2.44, "asymmetry": 0.79, "Vzz_axis": "at right angles to c", "isotope": "67Zn", "quadrupole_coupling_size_MHz": 7.19, "highest_NQR_line_MHz": 1.97}}}, "structure": {"origin_choice": 2, "cell": {"a": 12.021, "c": 7.65}, "sites": [["Sr", "4a", 0, 0.75, 0.125], ["Mg", "4b", 0, 0.25, 0.375], ["Mg", "32i", 0.1234, 0.0505, 0.1891], ["Zn", "8d", 0, 0, 0.5]], "relaxed_in": "r²SCAN", "starting_structure": "a calculated one from the Alexandria database"}, "ground_state": {"method": "r²SCAN", "program": "dft", "energy_above_hull_meV_per_atom": 0, "magnetic_order": "none"}, "notes_on_the_results": {"notes": ["At Sr, Mg1 and Mg2, a coarser mesh of k-points may change the gradient by up to a quarter, or by 0.04 × 10²¹ V/m² where it is small."]}, "run_times": {"this_property": ["r²SCAN single point with electric field gradients, 2 runs (24 atoms): 15 s (160 k-points) and 19 s (360 k-points) on 16 vCPUs (AMD EPYC)."]}}